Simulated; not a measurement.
{"formula": "K2VO(P2O7)", "space_group": "P4bm", "property": "infrared spectrum", "method": {"name": "r²SCAN+U (U = 1 eV on V), from the harmonic vibrations at Γ and the Born charges, with those charges from Berry phases, and with the electronic permittivity in HSE06", "program": "dft", "known_error": "In our tests of r²SCAN on 200 measured infrared and Raman lines of 41 crystals, half of the frequencies were within 1.6% and nine in ten within 7%, soft ones worst, but no intensity was compared with a measurement; none of those tests was on a magnet."}, "notes": ["In our tests HSE06's electronic permittivity was 5% below the measured one in MnO, and 7 to 25% below PBEsol+U's in four oxides.", "By symmetry, the optical modes are 6B1 + 10B2, seen in Raman spectra alone; 11A1 + 20E, seen in both Raman and infrared spectra; and 8A2, seen in neither.", "Only a few kinds of bond are examined in naming a mode's motion, so it may also stretch others.", "The lines are at their harmonic, transverse frequencies. Stability away from Γ wasn't calculated. Intensities are areas, averaged over directions and for a mole of the formula as it's written. A relative one has the largest as 100, and is null where symmetry forbids the line. Brackets give the direction of the field that is absorbed. Only the main shares of the kinetic energy are given.", "The remaining notes are on the crystal's structure and ground state.", "r²SCAN+U can choose the wrong magnetic order, or give one to a crystal that really has none.", "A U can give moments to a compound with one d electron that really has none, as it does the metal SrVO₃, and VO₂, whose ions really pair."], "structure": {"cell": {"a": 8.323, "c": 5.365}, "sites": [["K", "4c", 0.1716, 0.6716, 0], ["V", "2a", 0, 0, 0.473], ["P", "4c", 0.3717, 0.8717, 0.4839], ["O", "2a", 0, 0, 0.7693], ["O", "2b", 0.5, 0, 0.3721], ["O", "4c", 0.3738, 0.8738, 0.7611], ["O", "8d", 0.0757, 0.2138, 0.3619]], "relaxed_in": "r²SCAN+U (U = 1 eV on V)", "starting_structure": "a measured one from the Crystallography Open Database"}, "values": {"infrared_active_lines": 31, "strongest_line_cm-1": 1040, "its_intensity_km_per_mol": 2590, "total_intensity_km_per_mol": 8456, "highest_polar_longitudinal_frequency_cm-1": 1271, "lines": [{"frequency_cm-1": 71, "symmetry": "B1", "relative_intensity": null, "raman_active": true, "kinetic_energy": "K 96%"}, {"frequency_cm-1": 79, "symmetry": "E (⊥ c)", "relative_intensity": 2, "raman_active": true, "kinetic_energy": "K 56%, O 33%"}, {"frequency_cm-1": 81, "symmetry": "A2", "relative_intensity": null, "raman_active": false, "kinetic_energy": "K 38%, O 37%, V 23%"}, {"frequency_cm-1": 101, "symmetry": "E (⊥ c)", "relative_intensity": 0, "raman_active": true, "kinetic_energy": "O 65%"}, {"frequency_cm-1": 113, "symmetry": "A2", "relative_intensity": null, "raman_active": false, "kinetic_energy": "K 53%, O 35%"}, {"frequency_cm-1": 114, "symmetry": "B2", "relative_intensity": null, "raman_active": true, "kinetic_energy": "O 53%, P 32%, K 15%"}, {"frequency_cm-1": 115, "symmetry": "E (⊥ c)", "relative_intensity": 0, "raman_active": true, "kinetic_energy": "K 58%, O 36%"}, {"frequency_cm-1": 124, "symmetry": "A1 (∥ c)", "relative_intensity": 0, "raman_active": true, "kinetic_energy": "K 76%, O 18%"}, {"frequency_cm-1": 131, "symmetry": "B2", "relative_intensity": null, "raman_active": true, "kinetic_energy": "K 85%"}, {"frequency_cm-1": 133, "symmetry": "E (⊥ c)", "relative_intensity": 0, "raman_active": true, "kinetic_energy": "K 58%, O 32%"}, {"frequency_cm-1": 137, "symmetry": "A2", "relative_intensity": null, "raman_active": false, "kinetic_energy": "O 77%"}, {"frequency_cm-1": 139, "symmetry": "E (⊥ c)", "relative_intensity": 1, "raman_active": true, "kinetic_energy": "K 52%, O 37%"}, {"frequency_cm-1": 140, "symmetry": "B1", "relative_intensity": null, "raman_active": true, "kinetic_energy": "O 82%"}, {"frequency_cm-1": 145, "symmetry": "A1 (∥ c)", "relative_intensity": 4, "raman_active": true, "kinetic_energy": "K 74%"}, {"frequency_cm-1": 162, "symmetry": "E (⊥ c)", "relative_intensity": 1, "raman_active": true, "kinetic_energy": "O 70%, K 18%"}, {"frequency_cm-1": 166, "symmetry": "B2", "relative_intensity": null, "raman_active": true, "kinetic_energy": "K 95%"}, {"frequency_cm-1": 173, "symmetry": "E (⊥ c)", "relative_intensity": 0, "raman_active": true, "kinetic_energy": "O 72%, K 16%"}, {"frequency_cm-1": 203, "symmetry": "A1 (∥ c)", "relative_intensity": 2, "raman_active": true, "kinetic_energy": "O 53%, K 21%"}, {"frequency_cm-1": 207, "symmetry": "E (⊥ c)", "relative_intensity": 0, "raman_active": true, "kinetic_energy": "O 86%"}, {"frequency_cm-1": 222, "symmetry": "B2", "relative_intensity": null, "raman_active": true, "kinetic_energy": "O 85%"}, {"frequency_cm-1": 223, "symmetry": "A2", "relative_intensity": null, "raman_active": false, "kinetic_energy": "O 67%, V 28%"}, {"frequency_cm-1": 249, "symmetry": "A1 (∥ c)", "relative_intensity": 0, "raman_active": true, "kinetic_energy": "O 59%, V 24%"}, {"frequency_cm-1": 250, "symmetry": "E (⊥ c)", "relative_intensity": 1, "raman_active": true, "kinetic_energy": "O 77%"}, {"frequency_cm-1": 284, "symmetry": "A1 (∥ c)", "relative_intensity": 0, "raman_active": true, "kinetic_energy": "O 91%"}, {"frequency_cm-1": 298, "symmetry": "B1", "relative_intensity": null, "raman_active": true, "kinetic_energy": "O 95%"}, {"frequency_cm-1": 316, "symmetry": "E (⊥ c)", "relative_intensity": 0, "raman_active": true, "kinetic_energy": "O 82%"}, {"frequency_cm-1": 341, "symmetry": "E (⊥ c)", "relative_intensity": 0, "raman_active": true, "kinetic_energy": "V 52%, O 47%"}, {"frequency_cm-1": 379, "symmetry": "E (⊥ c)", "relative_intensity": 42, "raman_active": true, "kinetic_energy": "O 52%, V 47%"}, {"frequency_cm-1": 381, "symmetry": "B2", "relative_intensity": null, "raman_active": true, "kinetic_energy": "O 89%"}, {"frequency_cm-1": 410, "symmetry": "B1", "relative_intensity": null, "raman_active": true, "kinetic_energy": "O 98%"}, {"frequency_cm-1": 428, "symmetry": "E (⊥ c)", "relative_intensity": 18, "raman_active": true, "kinetic_energy": "O 91%"}, {"frequency_cm-1": 464, "symmetry": "A2", "relative_intensity": null, "raman_active": false, "kinetic_energy": "O 87%"}, {"frequency_cm-1": 485, "symmetry": "B2", "relative_intensity": null, "raman_active": true, "kinetic_energy": "O 98%"}, {"frequency_cm-1": 499, "symmetry": "A1 (∥ c)", "relative_intensity": 0, "raman_active": true, "kinetic_energy": "O 97%"}, {"frequency_cm-1": 507, "symmetry": "B1", "relative_intensity": null, "raman_active": true, "kinetic_energy": "O 63%, P 37%"}, {"frequency_cm-1": 513, "symmetry": "E (⊥ c)", "relative_intensity": 19, "raman_active": true, "kinetic_energy": "O 53%, P 42%"}, {"frequency_cm-1": 519, "symmetry": "A2", "relative_intensity": null, "raman_active": false, "kinetic_energy": "O 60%, P 40%"}, {"frequency_cm-1": 573, "symmetry": "E (⊥ c)", "relative_intensity": 1, "raman_active": true, "kinetic_energy": "O 66%, P 23%"}, {"frequency_cm-1": 584, "symmetry": "E (⊥ c)", "relative_intensity": 0, "raman_active": true, "kinetic_energy": "O 65%, P 21%"}, {"frequency_cm-1": 615, "symmetry": "B2", "relative_intensity": null, "raman_active": true, "kinetic_energy": "O 76%, P 24%"}, {"frequency_cm-1": 620, "symmetry": "A1 (∥ c)", "relative_intensity": 5, "raman_active": true, "kinetic_energy": "O 68%, P 31%"}, {"frequency_cm-1": 689, "symmetry": "A1 (∥ c)", "relative_intensity": 3, "raman_active": true, "kinetic_energy": "P 55%, O 45%"}, {"frequency_cm-1": 698, "symmetry": "B2", "relative_intensity": null, "raman_active": true, "kinetic_energy": "P 56%, O 44%"}, {"frequency_cm-1": 895, "symmetry": "E (⊥ c)", "relative_intensity": 71, "raman_active": true, "kinetic_energy": "O 79%, P 21%", "motion": "stretches P–O"}, {"frequency_cm-1": 1019, "symmetry": "B1", "relative_intensity": null, "raman_active": true, "kinetic_energy": "O 59%, P 41%", "motion": "stretches P–O"}, {"frequency_cm-1": 1019, "symmetry": "A2", "relative_intensity": null, "raman_active": false, "kinetic_energy": "O 74%, V 25%", "motion": "stretches V–O"}, {"frequency_cm-1": 1021, "symmetry": "A1 (∥ c)", "relative_intensity": 8, "raman_active": true, "kinetic_energy": "O 74%, V 25%", "motion": "stretches V–O"}, {"frequency_cm-1": 1032, "symmetry": "E (⊥ c)", "relative_intensity": 8, "raman_active": true, "kinetic_energy": "O 96%", "motion": "stretches P–O"}, {"frequency_cm-1": 1040, "symmetry": "E (⊥ c)", "relative_intensity": 100, "raman_active": true, "kinetic_energy": "O 61%, P 39%", "motion": "stretches P–O"}, {"frequency_cm-1": 1046, "symmetry": "B2", "relative_intensity": null, "raman_active": true, "kinetic_energy": "O 83%, P 17%", "motion": "stretches P–O"}, {"frequency_cm-1": 1071, "symmetry": "A1 (∥ c)", "relative_intensity": 0, "raman_active": true, "kinetic_energy": "O 86%", "motion": "stretches P–O"}, {"frequency_cm-1": 1166, "symmetry": "A2", "relative_intensity": null, "raman_active": false, "kinetic_energy": "O 63%, P 36%", "motion": "stretches P–O"}, {"frequency_cm-1": 1196, "symmetry": "E (⊥ c)", "relative_intensity": 2, "raman_active": true, "kinetic_energy": "O 58%, P 42%", "motion": "stretches P–O"}, {"frequency_cm-1": 1207, "symmetry": "B2", "relative_intensity": null, "raman_active": true, "kinetic_energy": "O 57%, P 43%", "motion": "stretches P–O"}, {"frequency_cm-1": 1226, "symmetry": "A1 (∥ c)", "relative_intensity": 35, "raman_active": true, "kinetic_energy": "O 57%, P 43%", "motion": "stretches P–O"}]}, "ground_state": {"method": "r²SCAN+U", "program": "dft", "energy_above_hull_meV_per_atom": 2, "magnetic_order": "antiferromagnetic"}, "notes_on_the_results": {"notes": ["The Born charges, as means over directions and each element's atoms, are 1.22 for K, 3.28 for V, 3.59 for P and −1.61 for O. A line's dipole needn't follow from the mean Born charges, since their principal values run from 2.35 to 3.75 for V, from 2.62 to 4.20 for P and from −3.56 to −0.70 for O."]}, "run_times": {"this_property": ["r²SCAN+U finite-difference Γ-point phonons with their ground state (26 atoms, 54 k-points, spin-polarised): 5.7 min on 16 vCPUs (AMD EPYC).", "r²SCAN+U single point with Berry-phase polarisation, 28 runs (26 atoms, 96 k-points, spin-polarised): 12 s to 1.7 min each on 16 vCPUs, summing to 27 min.", "HSE06 single point (26 atoms, 16 k-points, spin-polarised): 4.1 min on 16 vCPUs (Intel Xeon).", "HSE06 DFPT permittivity and Born charges with their ground state (26 atoms, 16 k-points, further k-points of its own for the field's response, spin-polarised): 6.8 min on 32 vCPUs (Intel Xeon).", "Together these used 13 vCPU-hours."]}}